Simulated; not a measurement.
{"formula": "LiMg6ScO8", "space_group": "P4/mmm", "property": "band gap", "method": {"name": "HSE06, without phonons or spin–orbit coupling, but for the values that name the coupling", "program": "dft", "known_error": "In our tests on crystals other than halides to which it gave 4 to 6 eV, HSE06 missed 14 measured band gaps by 0.4 eV on average, nearly always too narrow, and 28 edges of absorption by as much, either way."}, "notes": ["Whether the gap is direct is left open, since the calculated cell is nearly 8 copies of a smaller one, whose bands it folds together."], "structure": {"cell": {"a": 4.202, "c": 8.53}, "sites": [["Li", "1a", 0, 0, 0], ["Mg", "1b", 0, 0, 0.5], ["Mg", "1d", 0.5, 0.5, 0.5], ["Mg", "4i", 0, 0.5, 0.252], ["Sc", "1c", 0.5, 0.5, 0], ["O", "2e", 0, 0.5, 0.5], ["O", "2f", 0, 0.5, 0], ["O", "2g", 0, 0, 0.2583], ["O", "2h", 0.5, 0.5, 0.2488]], "relaxed_in": "r²SCAN", "starting_structure": "a calculated one, made by putting other elements into a structure from the Materials Project or the Crystallography Open Database and relaxing it with the learned potential PET-OMat"}, "values": {"band_gap_eV": 5.99, "gap_type": null, "least_direct_gap_eV": null, "band_gap_with_spin_orbit_eV": 5.99}, "ground_state": {"method": "r²SCAN", "program": "dft", "energy_above_hull_meV_per_atom": 23, "band_gap_eV": 4.69, "magnetic_order": "none"}, "notes_on_the_results": {"notes": ["Spin–orbit coupling doesn't change the gap in r²SCAN on this structure, and so is taken not to change HSE06's."]}, "run_times": {"this_property": ["HSE06 single point with band energies (16 atoms, 75 k-points, bands at 6 k-points): 21 s on 16 vCPUs (Intel Xeon).", "r²SCAN+SOC single point with band energies (16 atoms, 64 k-points, with a search for the band edges over many further k-points): 14 s on 16 vCPUs (Intel Xeon).", "Together these used 9.3 vCPU-minutes.", "Of these, the runs added for a study of the band edges with spin–orbit coupling (methods run: r²SCAN+SOC) used 3.7 vCPU-minutes.", "A calculation may also rest on runs that weren't added for it."]}}